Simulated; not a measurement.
{"formula": "CrSn(SO4)2", "space_group": "C2/m", "property": "relaxed structure and formation energy", "method": {"name": "r²SCAN+U (U = 1 eV on Cr)", "program": "dft", "known_error": "On oxides and halides with a U in our tests, it missed measured formation enthalpies by 0.03 eV per atom and volumes by 1% on average. Its competing phases and elements may have used any of our builds. Put on one zero, their energies agreed within 0.13 meV per atom in nine of ten, but about one magnetic run in fifty ended in another state."}, "notes": ["A learned potential took the relaxation's first steps, and DFT finished it. No distortion of lower symmetry was looked for, except any that an order of spins or orbitals brings, so the crystal may be unstable against one.", "The values with spin–orbit coupling rest on a further run, with no atom moved and the spins started along c. All the others leave it out.", "The hull is built from a list of measured and predicted phases of these elements, in the same method. Most of those were relaxed by a learned potential and then loosely by DFT, which in a few left the potential's cell as it was.", "The energies of the metals with a U, and of O₂, F₂ and Cl₂, each have a shift that is fitted to measured formation enthalpies.", "A label such as O1 counts that element's sites, in the structure's order.", "Through its 6 O, Cr shares edges with 2 Sn, and corners with 6 S. Through its 6 O, Sn shares edges with 2 Cr, and corners with 6 S. Through its 4 O, S shares corners with 3 Cr and 3 Sn.", "Our list of phases has no other structure of this formula, so none was compared.", "Its gap is called direct or indirect in the zone of the magnetic cell, which is twice as large as the crystal's primitive cell and folds its bands.", "In our tests on oxides, the gap in r²SCAN with a U missed measured ones by 0.5 eV on average, and was about as often too wide as too narrow.", "r²SCAN+U can choose the wrong magnetic order, or give one to a crystal that really has none."], "caution": "Some of these results are doubtful; see the notes after them.", "values": {"formation_energy_eV_per_atom": -1.592, "energy_above_hull_meV_per_atom": 171, "band_gap_eV": 1.56, "gap_is_direct": false, "least_direct_gap_eV": 1.59, "density_g_per_cm3": 3.71, "volume_Å3_per_atom": 13.52, "magnetic_order": "antiferromagnetic", "kind_of_order_is_decided_in_this_method": true, "net_moment_μB_per_formula_unit": 0.0, "formation_energy_with_spin_orbit_eV_per_atom": -1.588, "band_gap_with_spin_orbit_eV": 1.55, "dimensions_of_bonding": 3, "is_polar": false, "nearest_neighbours_Å": {"S–O": 1.44, "Cr–O": 2.09, "Sn–O": 2.56}, "neighbours": {"Cr": "6 O (4 at 2.09 and 2 at 2.29 Å) [CrO₆ octahedron, angles 83 to 97°]", "Sn": "6 O (4 at 2.56 and 2 at 2.57 Å)", "S": "4 O (1 at 1.44, 1 at 1.48 and 2 at 1.51 Å)", "O1": "1 S at 1.44 Å and 1 Cr at 2.29 Å (S–O–Cr 147°)", "O2": "1 S at 1.48 Å and 1 Sn at 2.57 Å (S–O–Sn 128°)", "O3": "1 S at 1.51 Å, 1 Cr at 2.09 Å (S–O–Cr 129°) and 1 Sn at 2.56 Å"}, "shortest_distances_of_other_pairs_Å": {"Cr–Sn": 3.69}, "lowest_mixture_of_other_formulas": [{"formula": "Cr2(SO4)3", "space_group": "R-3", "share_of_atoms": 0.708, "formation_energy_eV_per_atom": -1.794}, {"formula": "SnO2", "space_group": "P4_2/mnm", "share_of_atoms": 0.25, "formation_energy_eV_per_atom": -1.968, "structure_is_from": "the Materials Project"}, {"formula": "S", "share_of_atoms": 0.042}], "energy_above_that_mixture_meV_per_atom": 171}, "structure": {"cell": {"a": 8.439, "b": 5.21, "c": 7.381, "beta": 91.99}, "sites": [["Cr", "2a", 0, 0, 0], ["Sn", "2c", 0, 0, 0.5], ["S", "4i", 0.3705, 0, 0.7748], ["O", "4i", 0.26, 0, 0.9194], ["O", "4i", 0.2975, 0, 0.59], ["O", "8j", 0.0241, 0.2663, 0.2109]], "relaxed_in": "r²SCAN+U (U = 1 eV on Cr)", "before_relaxation": {"source": "a calculated one from the Alexandria database", "space_group": "C2/m", "cell": {"a": 8.607, "b": 5.272, "c": 7.483, "beta": 92.21}, "sites": [["Cr", "2a", 0, 0, 0], ["Sn", "2c", 0, 0, 0.5], ["S", "4i", 0.364, 0, 0.7728], ["O", "4i", 0.2553, 0, 0.9163], ["O", "4i", 0.2912, 0, 0.5895], ["O", "8j", 0.0317, 0.2673, 0.2129]]}}, "notes_on_the_results": {"notes": ["The formation energy is relative to Cr's fitted energy, grey Sn, orthorhombic S₈ and O₂'s fitted energy.", "Occupations of the d shells' natural orbitals, out of 1 for each spin, with U = 1 eV on Cr: Cr, majority 0.99 × 3, 0.96, 0.18 and minority 0.13, 0.08, 0.04, 0.03 × 2.", "The electrons with a U may settle in several states, and this is the lowest that a search found in this cell."]}, "run_times": {"relaxation_and_ground_state": ["The learned potential PET-OMat, first guess at the structure, which DFT may not use (12 atoms): 11 s on 4 vCPUs (AMD EPYC).", "r²SCAN+U single point, 12 runs (spin-polarised): from 12 s (12 atoms, 63 k-points) to 18 s (24 atoms, 32 k-points, light settings) on 4 vCPUs (AMD EPYC), summing to 2.8 min.", "r²SCAN+U single point, 3 runs (24 atoms, spin-polarised, light settings): from 7 s to 8 s (both of those: 36 k-points) on 16 vCPUs (AMD EPYC), summing to 22 s.", "r²SCAN+U search for the lowest filling of the orbitals, 2 runs (spin-polarised, light settings): 13 s (24 atoms, 12 k-points) and 20 s (12 atoms, 18 k-points) on 4 vCPUs (AMD EPYC).", "r²SCAN+U relaxation, 4 runs (spin-polarised): from 14 s (12 atoms, 240 k-points, 2 steps) to 21 s (24 atoms, 128 k-points, 2 steps) on 16 vCPUs (AMD EPYC), summing to 70 s.", "r²SCAN+U single point with band energies, 4 runs (24 atoms, spin-polarised): from 12 s (24 k-points, bands at 12 k-points) to 59 s (128 k-points, bands at 146 k-points) on 16 vCPUs (AMD EPYC), summing to 2.3 min.", "r²SCAN+U+SOC single point with band energies (24 atoms, 24 k-points, bands at 12 k-points): 30 s on 16 vCPUs (AMD EPYC).", "Together these used 83 vCPU-minutes."]}}